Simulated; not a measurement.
{"formula": "NaLiY2Cl8", "space_group": "Cmmm", "property": "electric field gradients and quadrupole couplings", "method": {"name": "r²SCAN+rVV10", "program": "dft", "known_error": "In our tests on 74 crystals, 83 quadrupole couplings of various elements lay typically 10% from the measured ones, and within 25% four times in five, though small ones can be far off."}, "notes": ["The gradients are for atoms at rest. Vzz is the tensor's principal value of largest size. A coupling is the size of eQVzz/h, for the isotope's tabulated quadrupole moment Q (Stone, IAEA, INDC(NDS)-0833, 2021). A site's number counts its element's sites in the structure's order.", "The remaining notes are on the crystal's structure and ground state.", "The gap of a halide in r²SCAN+rVV10 is typically 25 to 35% too narrow, by our tests."], "caution": "Some of these results are doubtful; see the notes after them.", "structure": {"cell": {"a": 8.591, "b": 9.021, "c": 8.028}, "sites": [["Na", "2a", 0, 0, 0], ["Li", "2d", 0, 0, 0.5], ["Y", "4l", 0, 0.5, 0.254], ["Cl", "4i", 0, 0.3079, 0], ["Cl", "4j", 0, 0.3012, 0.5], ["Cl", "8o", 0.199, 0, 0.265]], "relaxed_in": "r²SCAN+rVV10", "starting_structure": "a calculated one from the Alexandria database"}, "values": {"sites": {"Na": {"Vzz_1e21_V_per_m2": 0.51, "asymmetry": 0.95, "isotope": "23Na", "quadrupole_coupling_size_MHz": 1.29, "highest_NQR_line_MHz": 0.736}, "Li": {"Vzz_1e21_V_per_m2": 0.09, "asymmetry": 0.17, "isotope": "7Li", "quadrupole_coupling_size_MHz": 0.087, "highest_NQR_line_MHz": 0.044}, "Y": {"Vzz_1e21_V_per_m2": -6.38, "asymmetry": 0.69}, "Cl1": {"Vzz_1e21_V_per_m2": -5.6, "asymmetry": 0.26, "Vzz_axis": "along a", "isotope": "35Cl", "quadrupole_coupling_size_MHz": 11.1, "highest_NQR_line_MHz": 5.59}, "Cl2": {"Vzz_1e21_V_per_m2": -7.02, "asymmetry": 0.03, "Vzz_axis": "along a", "isotope": "35Cl", "quadrupole_coupling_size_MHz": 13.9, "highest_NQR_line_MHz": 6.93}, "Cl3": {"Vzz_1e21_V_per_m2": 3.96, "asymmetry": 0.69, "Vzz_axis": "towards a neighbouring Y", "isotope": "35Cl", "quadrupole_coupling_size_MHz": 7.83, "highest_NQR_line_MHz": 4.21}}}, "ground_state": {"method": "r²SCAN+rVV10", "program": "dft", "energy_above_hull_meV_per_atom": 30, "magnetic_order": "none"}, "notes_on_the_results": {"notes": ["By Löwdin's projections, Cl1's p orbital along the axis of Vzz holds 1.89 electrons, and the two across it 1.80 each on average; Cl2's p orbital along the axis of Vzz holds 1.89 electrons, and the two across it 1.79 each on average; Cl3's p orbital along the axis of Vzz holds 1.82 electrons, and the two across it 1.90 each on average. These counts move charge from anions to cations, so they compare only between sites with like neighbours, and to about 0.03 electron. In our tests an imbalance of under 0.2 electron followed the gradient poorly.", "Where the asymmetry is near 1, Vzz's sign and axis say little."]}, "run_times": {"this_property": ["r²SCAN+rVV10 single point with electric field gradients (12 atoms, 128 k-points): 26 s on 4 vCPUs (Intel Xeon).", "r²SCAN+rVV10 single point (12 atoms, 128 k-points): 32 s on 4 vCPUs (Intel Xeon).", "Together these used 3.9 vCPU-minutes."]}}